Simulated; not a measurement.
{"formula": "Cu5FeO8", "space_group": "F-43m", "property": "Bader charges", "method": {"name": "r²SCAN+U (U = 3 eV on Cu and 2.5 eV on Fe), with Bader's analysis of the density", "program": "our DFT code", "known_error": "In our tests on over 100 crystals, our DFT code's and VASP's mean charges of an element differed by 0.01 e in the median, and by about 0.3 e at most, in perchlorates, where our DFT code's match a calculation with all the electrons."}, "notes": ["Sites are numbered by element in the order of the structure's list, and are given only where an element's atoms differ by 0.05 e or more.", "A Bader charge is not an oxidation state: in a salt it's usually smaller, and in an alloy it also counts how the atoms share the space.", "Our own script averages the atoms' charges, and gives any maximum of the density on a bond between two like atoms of a non-metal or metalloid to those atoms.", "The remaining notes are on the crystal's structure and ground state.", "In our tests on ten oxides and oxychlorides of divalent Cu, the gap in r²SCAN with a U missed measured ones by 0.4 eV on average, and was from 1.0 too narrow to 0.4 too wide.", "r²SCAN+U can choose the wrong magnetic order, or give one to a crystal that really has none.", "Where Cu is beyond divalent, the gap and the moments can be false: r²SCAN with a U gave both to LaCuO₃, whose films are paramagnetic metals (Wang et al., arXiv:2504.07369, 2025)."], "structure": {"cell": {"a": 8.265}, "sites": [["Cu", "4a", 0, 0, 0], ["Cu", "16e", 0.626, 0.626, 0.626], ["Fe", "4c", 0.25, 0.25, 0.25], ["O", "16e", 0.3818, 0.3818, 0.3818], ["O", "16e", 0.864, 0.864, 0.864]], "relaxed_in": "r²SCAN+U (U = 3 eV on Cu and 2.5 eV on Fe)", "starting_structure": "a calculated one from the Alexandria database"}, "values": {"mean_charges_e": {"Cu": 1.31, "Fe": 1.85, "O": -1.05}, "charges_of_unlike_sites_e": {"Cu1": 1.03, "Cu2": 1.38, "O1": -1.12, "O2": -0.99}, "mean_basin_volumes_Å3": {"Cu": 8.4, "Fe": 9.5, "O": 11.2}}, "ground_state": {"method": "r²SCAN+U", "program": "our DFT code", "energy_above_hull_meV_per_atom": 84, "magnetic_order": "ferrimagnetic"}, "run_times": {"this_property": ["Our DFT code, r²SCAN+U single point with Bader charges (14 atoms, 7×7×7 k-mesh, spin-polarised): 51 s on 4 vCPUs (AMD EPYC)."]}}